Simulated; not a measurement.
{"formula": "MnSbO", "space_group": "P4/nmm", "property": "magnetocrystalline anisotropy and orbital moments", "method": {"name": "r²SCAN with spin–orbit coupling, by second variation with a local stand-in for r²SCAN's exchange–correlation kernel in the spins' response", "program": "dft", "known_error": "On 20 ferromagnetic metals in our tests, given their measured structures and orders, it had the measured easy direction for 15 and the anisotropy constant within a factor of two for 10, but another order can reverse its sign."}, "notes": ["These values belong to the calculated collinear order, which may well not be the real one, and another order would have others.", "The finest k-mesh has 1,344 points, with 132 empty bands and a smearing of 0.1 eV.", "In the calculated order, spins are opposed in all of the Mn–Mn pairs at 2.90 Å and in none at 3.97 Å. The real crystal's pattern can be another.", "The remaining notes are on the crystal's structure and ground state.", "Without a U, r²SCAN+rVV10 can turn an insulating oxide or halide with moments into a metal.", "r²SCAN+rVV10 can give a metal moments that are too large, or that the real one lacks, and can choose the wrong order.", "r²SCAN's large moments on Mn made several metals' volumes over 5% too large in our tests."], "caution": "Some of these results are doubtful; see the notes after them.", "values": {"anisotropy_constant_MJ_per_m3": null}, "structure": {"origin_choice": 2, "cell": {"a": 3.969, "c": 7.384}, "sites": [["Mn", "2c", 0.25, 0.25, 0.0497], ["Sb", "2c", 0.25, 0.25, 0.4343], ["O", "2a", 0.75, 0.25, 0]], "relaxed_in": "r²SCAN+rVV10", "starting_structure": "a calculated one, made by putting other elements into a structure from the Materials Project or the Crystallography Open Database and relaxing it with the learned potential PET-OMat"}, "ground_state": {"method": "r²SCAN+rVV10", "program": "dft", "energy_above_hull_meV_per_atom": 142, "magnetic_order": "antiferromagnetic"}, "notes_on_the_results": {"notes": ["None of the figures below is given as a value, since it is an oxide or a halide that comes out as a metal, which is often false and then spoils the anisotropy.", "Spin–orbit coupling is added to the collinear state by second variation. In r²SCAN the spin moments within atomic spheres are Mn ±3.70 μB.", "The easiest direction comes out as c. Spins along a cost 0.110 meV per magnetic atom more, and along b, the hardest, 0.152. The barrier between the first two is K = 0.303 MJ/m³, to within about 0.221 from the k-points and their smearing.", "Orbital moments within atomic spheres, in second variation, with the spins along c and then along a, and positive where parallel to the atom's spin: Mn −0.011 and 0.002; Sb 0.001 and 0.007 μB.", "The remaining notes are on the crystal's structure and ground state.", "The crystal's relaxation moved far from the starting structure.", "The crystal's relaxation began in space group Pmn2_1 with 6 atoms in the primitive cell, and ended within 0.03 Å of the higher symmetry of space group P4/nmm.", "The crystal's strongest bonds, judged by their lengths, formed layers before its relaxation, and now form a three-dimensional network."]}, "run_times": {"this_property": ["r²SCAN single point with force-theorem magnetic anisotropy, 2 runs (12 atoms, 168 k-points, spin-polarised): 75 s and 4.4 min (1,344-point k-mesh for the non-self-consistent bands) on 16 vCPUs (AMD EPYC).", "pymatgen, Ewald sums of magnetic dipoles: 1 s on 4 vCPUs (AMD EPYC).", "Together these used 91 vCPU-minutes."]}}